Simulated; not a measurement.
{"formula": "NaCaSiO3(OH)", "space_group": "P2_1", "property": "point defect", "of": {"defect": "F on O's site", "site": ["O", "2a", 0.1755, 0.0024, 0.802]}, "method": {"name": "r²SCAN supercell at one k-point, searched from several starting structures in PBEsol, corrected for its size, and set against HSE06's band edges", "program": "VASP 6.6.1, with our DFT code for the band edges and the permittivity, and pydefect 0.10.1 for the correction"}, "notes": ["The remaining notes are on the crystal's structure and ground state.", "The gap in r²SCAN is typically 20 to 30% too narrow, by our tests."], "caution": "Some of these results are doubtful; see the notes after them.", "structure": {"cell": {"a": 5.4, "b": 7.033, "c": 5.453, "beta": 116.46}, "sites": [["Na", "2a", 0.1376, 0, 0.2572], ["Ca", "2a", 0.504, 0.2516, -0.007], ["H", "2a", 0.4603, 0.268, 0.4639], ["Si", "2a", 0.1566, 0.5116, 0.3737], ["O", "2a", 0.1755, 0.0024, 0.802], ["O", "2a", 0.2651, 0.5047, 0.7032], ["O", "2a", 0.2885, 0.6928, 0.2884], ["O", "2a", 0.2888, 0.315, 0.2948]], "relaxed_in": "r²SCAN", "starting_structure": "a measured one from the Crystallography Open Database"}, "values": {"host_band_gap_eV": 6.29, "stable_charges": [1, -1], "transition_levels": [{"charges": "+1/-1", "above_valence_band_eV": 4.2, "below_conduction_band_eV": 2.1}], "formation_energy_with_fermi_level_at_valence_band_top_eV": {"+1": -1.59, "-1": 6.8}, "formation_energy_with_fermi_level_in_mid_gap_eV": 1.56, "growth_for_these_energies": {"favours_the_defect": "most", "chemical_potentials_from_elements_at_0_K_eV": {"F": -3.87, "O": -1.84}, "in_equilibrium_with": ["H₂ gas at 1000 K and 1 bar", "solid Na₂Ca₃Si₃O₁₀ from the Materials Project", "solid NaF from the Materials Project", "solid Ca₄Si₂O₇F₂ from the Materials Project", "solid NaCa₂Si₃O₈(OH) from the Materials Project"]}}, "ground_state": {"method": "r²SCAN", "program": "our DFT code", "energy_above_hull_meV_per_atom": 0, "magnetic_order": "none"}, "notes_on_the_results": {"notes": ["Charges from +1 to −1 were calculated, in a supercell of 96 atoms whose images lie 9.8 Å apart. There, at one mean-value k-point, away from Γ, VASP relaxed 13 defect structures with PBEsol, and then, with r²SCAN, the best at each charge that the defect held. A relaxation stops, often at its first step in the second functional, once it is predicted to gain under 4 meV more in the first or 8 meV in the second, and that gain is counted. One that runs out of steps may have up to 50 meV left. The size correction (after Kumagai and Oba) uses a static permittivity of 6.8 to 12.1 by axis. Of three sites it is on the one that is lowest at a charge of +1, by 0.15 and 0.16 eV in PBEsol. Its other charges were started only there, and on another site its levels may differ. Of the four sites that O has, only three were calculated.", "Aligned by the mean electrostatic potential, HSE06's valence-band top lies 0.78 eV below r²SCAN's, and its conduction-band bottom 0.26 eV above r²SCAN's, whose gap is 5.25 eV with the supercell's settings. Unless it is said below, a deep level stays put while those edges move, so its depth changes by that edge's shift.", "The level (+1/−1) takes more than one electron at once (negative U), and there the charge 0 lies 1.96 eV higher.", "At a charge of +1, it has 1 Si at 1.70 Å and 1 Ca at 2.53 Å, where O had 1 Si at 1.61 Å and 2 Ca at 2.38 Å (of which 1 Ca is now 2.59 Å away). At a charge of −1, it has 2 Ca at 2.20 to 2.27 Å and 1 Na at 2.23 Å, where O had 1 Si at 1.61 Å and 2 Ca at 2.38 Å (of which 1 Si is now 2.78 Å away), and lies 0.6 Å off the site, and one H atom has moved 1.5 Å off its site.", "With the Fermi level at the valence-band top, the formation energy is 4.57 eV at a charge of 0. By these runs that charge is never stable.", "F₂, H₂ and O₂ are taken as no richer than at 1000 K and 1 bar, and all else is at 0 K. With the Fermi level less than 1.59 eV above the valence-band top its energy is below zero, so it would form until it had pushed the Fermi level back.", "Only the nearest neighbours are listed, so longer bonds may be left out. HSE06 often makes so wide a gap too narrow, by a few tenths of an eV or, in the widest, by over 2 eV, so levels may lie further from one edge or both than is given, and one just inside the true gap may be missed. The edges' error also passes into the formation energies of charged states, and of those with a shallow or localised carrier."], "on_the_method": {"known_error": "Twenty donors' levels were 0.15 eV from measured ones on average, but the seven deeper than 0.1 eV were 0.4 off and the worst 1.4; formation energies were 0.5 eV off for Schottky and Frenkel pairs, nearly all in halides, and a like calculation of neutral oxygen vacancies was 0.8 eV off."}}, "run_times": {"this_property": ["Our DFT code, r²SCAN single point (16 atoms, 48 k-points): 11 s on 4 vCPUs (Intel Xeon Platinum 8488C).", "Our DFT code, HSE06 single point with band energies (16 atoms, 32 k-points, bands at 1 k-point): 38 s on 16 vCPUs (AMD EPYC).", "Our DFT code, r²SCAN single point with band energies (16 atoms, 96 k-points, bands at 4 k-points): 22 s on 4 vCPUs (AMD EPYC).", "Our DFT code, r²SCAN DFPT Γ-point phonons, permittivity and Born charges with their ground state (16 atoms, 48 k-points, further k-points of its own for the field's response): 29 s on 16 vCPUs (AMD EPYC).", "pydefect, finite-size charge corrections, 12 runs: 2 to 4 s each on 4 vCPUs (AMD EPYC), summing to 29 s.", "Its runs, timed or not, include those on the perfect crystal, and any on an element, but not those behind its hull of competing phases."]}}